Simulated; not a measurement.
{"formula": "IrSi3P2", "space_group": "P1", "property": "dielectric response", "method": {"name": "r²SCAN perturbation theory, at 0 K", "program": "dft", "known_error": "In our tests against measurements, in r²SCAN, electronic permittivities over 5, in transition metals' compounds, were typically 16% too high (12 crystals), and static ones under 20 in those compounds were 13% off (10, mostly measured at room temperature)."}, "notes": ["In our tests on crystals that have gaps under 1.5 eV and no Pb or Bi, the electronic permittivity was up to 40% off.", "The indices and the reflectance, at normal incidence, hold well below the gap and above the vibrations, and the polarisability is by Clausius and Mossotti's relation. A single permittivity is a mean over directions, and the single index and the reflectance follow from the mean electronic permittivity. The principal indices are listed lowest first, and the birefringence is their spread.", "Tensors have x along a and y in the plane of a and b, and a Born tensor is that of the atom at its site's listed position, with a row for each direction of the field. An element's sites are numbered in the structure's order.", "The listed frequencies are harmonic, at Γ and transverse, with each degenerate set given once. Stability away from Γ wasn't calculated.", "The static permittivity is for a cell that keeps its shape, so it leaves out any part from a piezoelectric strain.", "The values leave out spin–orbit coupling."], "caution": "Some of these results are doubtful; see the notes after them.", "values": {"static_permittivity": 18.0, "electronic_permittivity": 15.3, "ionic_permittivity": 2.76, "refractive_index": 3.91, "principal_refractive_indices": [3.774, 3.909, 4.039], "birefringence": 0.265, "reflectance_below_the_gap": 0.351, "electronic_polarisability_Å3_per_formula_unit": 19.8, "static_permittivity_tensor": [[17.5, -0.5, 0.7], [-0.5, 17.3, 0.4], [0.7, 0.4, 19.3]], "electronic_permittivity_tensor": [[14.7, -0.4, 0.7], [-0.4, 15.2, 0], [0.7, 0, 15.9]], "born_charges_e": [{"site": "Ir1", "mean": -3.96, "tensor": [[-4.22, 0.36, 0.21], [0.27, -3.47, -0.74], [0.03, -0.59, -4.2]]}, {"site": "Ir2", "mean": -4.15, "tensor": [[-4.53, 0.3, 0.1], [0.18, -3.12, -0.31], [-0.06, -0.27, -4.8]]}, {"site": "Si1", "mean": 2.09, "tensor": [[2.23, -0.04, -0.2], [0.01, 2.2, 0.41], [0.01, 0.28, 1.85]]}, {"site": "Si2", "mean": 2.03, "tensor": [[2.03, -0.84, 0.32], [-0.58, 1.99, 0.06], [0.17, 0, 2.07]]}, {"site": "Si3", "mean": 1.96, "tensor": [[2.1, 0.03, -0.05], [0, 1.68, -0.49], [-0.21, -0.31, 2.09]]}, {"site": "Si4", "mean": 1.36, "tensor": [[1.23, 0.46, -0.11], [0.22, 1.25, 0.23], [-0.12, 0.24, 1.59]]}, {"site": "Si5", "mean": 1.63, "tensor": [[2.17, -0.54, 0.21], [-0.28, 0.95, 0.38], [0.28, 0.26, 1.78]]}, {"site": "Si6", "mean": 2.14, "tensor": [[2.02, -0.13, -0.11], [-0.08, 2.13, -0.05], [0.01, 0.17, 2.27]]}, {"site": "P1", "mean": -0.69, "tensor": [[-0.5, 0.01, 0.02], [0.23, -0.76, -0.06], [0.13, 0.02, -0.81]]}, {"site": "P2", "mean": -0.79, "tensor": [[-0.68, 0.19, -0.08], [0.15, -1.08, 0.18], [-0.05, 0.08, -0.61]]}, {"site": "P3", "mean": -1.0, "tensor": [[-1.17, 0.32, 0.29], [0.08, -1.02, 0.07], [0.25, 0.18, -0.81]]}, {"site": "P4", "mean": -0.62, "tensor": [[-0.67, -0.13, -0.6], [-0.2, -0.75, 0.32], [-0.45, -0.06, -0.45]]}], "infrared_active_frequencies_cm-1": [120, 135, 151, 172, 178, 195, 207, 229, 232, 245, 247, 256, 275, 281, 293, 307, 313, 316, 336, 388, 391, 410, 441, 450, 464, 468, 470, 478, 481, 488, 512, 530, 552], "permittivity_that_each_adds": [0.01, 0.01, 0.0, 0.06, 0.35, 0.58, 0.34, 0.06, 0.01, 0.03, 0.01, 0.19, 0.01, 0.04, 0.01, 0.2, 0.03, 0.0, 0.13, 0.0, 0.03, 0.06, 0.05, 0.03, 0.04, 0.03, 0.07, 0.05, 0.15, 0.05, 0.07, 0.02, 0.04], "other_optical_frequencies_cm-1": [], "highest_polar_longitudinal_frequency_cm-1": 555}, "structure": {"cell": {"a": 5.12, "b": 5.512, "c": 7.581, "alpha": 94.83, "beta": 93.4, "gamma": 109.32}, "sites": [["Ir", "1a", 0, 0, 0], ["Ir", "1a", 0.1248, 0.2476, 0.3958], ["Si", "1a", 0.1921, 0.7263, 0.8242], ["Si", "1a", 0.339, 0.998, 0.2262], ["Si", "1a", 0.4796, 0.2811, 0.6398], ["Si", "1a", 0.6946, 0.6108, 0.0847], ["Si", "1a", 0.7762, 0.2468, 0.1703], ["Si", "1a", 0.8132, 0.8711, 0.4942], ["P", "1a", 0.3161, 0.3879, 0.8979], ["P", "1a", 0.4302, 0.6502, 0.3099], ["P", "1a", 0.6303, 0.965, 0.7504], ["P", "1a", 0.9207, 0.5218, 0.5714]], "relaxed_in": "r²SCAN", "starting_structure": "a calculated one from the Alexandria database"}, "ground_state": {"method": "r²SCAN", "program": "dft", "energy_above_hull_meV_per_atom": 84, "magnetic_order": "none"}, "notes_on_the_results": {"notes": ["The k-mesh may be coarse for the vibrations. It wasn't refined further, since a small error in their forces would change the static permittivity by under 4%.", "The least direct gap is only 1.04 eV in r²SCAN, whose gaps are usually too narrow, so the electronic permittivity and the figures that grow with it may be too large. In our tests r²SCAN's ε∞ was 7% above measurement in GaAs, but 29% in Cu₂O, whose band edge has d states.", "Of the 2.76 that the ions add to the mean permittivity, 0.58 comes from the vibration at 195 cm⁻¹ (kinetic energy 34% Si, 34% Ir and 32% P), 0.35 from that at 178 cm⁻¹ (39% Si, 36% P and 24% Ir) and 0.34 from that at 207 cm⁻¹ (50% Si, 31% Ir and 19% P). The polar vibrations' mean frequency, weighted by what each adds and taken over inverse squares, is 240 cm⁻¹.", "The lowest optical vibration's kinetic energy is 87% Ir, and the highest one's 86% Si and 14% P.", "The remaining notes are on the crystal's structure and ground state.", "At its size, the gap in r²SCAN is typically 20 to 40% too narrow, by our tests, and can be under half the real one."]}, "run_times": {"this_property": ["r²SCAN DFPT Γ-point phonons, permittivity and Born charges with their ground state (12 atoms, 120 k-points, further k-points of its own for the field's response): 75 s on 16 vCPUs (AMD EPYC)."]}}